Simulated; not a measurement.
{"film": "amorphous AlN", "guest": "Cd", "method": "Plane-wave PAW DFT in our DFT code, at Γ, in fixed periodic cells with one added atom of the guest. Many starts were proposed by a learned potential, and r²SCAN found every structure here, with a cutoff of 330 eV, coarse grids and a held total spin. Energies are single points at those structures, with a free spin and the program's search for lower electronic states, in r²SCAN, r²SCAN+rVV10 and PBEsol at 570 eV, and in HSE06 and DD-PBE0 at 510 eV. (The cutoffs are smooth, and the program's warnings quote their upper ends, 10% higher.) Another method may prefer another site, spin or path than r²SCAN's. DD-PBE0 is PBE0 with 1/ε∞ of exact exchange, here 0.23. A full shell with a wide gap was tested for a magnetic state only in r²SCAN. There is no spin–orbit coupling, and no thermal or zero-point term. A cell's highest filled and lowest empty Kohn–Sham levels are given where they lie at the guest, shifted for its images, which can put them outside the gap.", "cells": "The film is modelled by 6 periodic cells, with no surface, which were chosen from 12 for a low energy and a wide gap. First the learned potential PET-MAD-S 1.6 quenched them from the melt at a median rate of about 100 K/ps, with springs to keep hot anions from pairing. r²SCAN, in an earlier build of our DFT code, then aged each by keeping whichever of over 100 local disturbances lowered it, and r²SCAN+rVV10 relaxed it to zero stress. This record uses 3 of them.", "check_against_measurements": "We found no measured energy of solution or charge level to check these against. Ten ions' bonds in silica, two silicate glasses and As₂Se₃ were a mean of 3.7% from those in X-ray absorption, and mostly too long, which missed our mark of 3%. The measured ions have compensating charges nearby, which these lack, and six are in a glass of another composition.", "known_errors": "Cells scatter by a median 0.14 eV, and in 10 trials another seed's first search moved the stablest energy by a mean of 0.15 eV (each about 6% of a typical one), and at worst by 0.65 eV. In cells four times as large, 9 energies at charge +1 moved by a mean of 0.02 eV (about 1%), 16 at +2 by 0.10 eV (2%), and 10 at higher charges by 0.25 eV (5%), and at worst by 0.53 eV. About a tenth of charged sites have a potential that is centred away from the guest, and can be further off. VASP's r²SCAN, at the same structures, differed from 21 energies of solution by a mean of 0.04 eV (1.5%). A search twice as hard found a site over 0.1 eV lower for 16 of 81 charges, and ended that much higher for 3. Real films have rarer and deeper sites, and other defects, than a few small cells do, and their density may differ.", "film_alone": {"atoms_in_a_cell": {"Al": 54, "N": 54}, "density_g_per_cm3": 3.11, "r²SCAN_permittivity_at_Γ_as_a_median_of_three_cells": {"static": 9.71, "optical": 4.26}, "gap_at_Γ_eV": {"r²SCAN": 2.81, "r²SCAN+rVV10": 2.77, "PBEsol": 2.27, "HSE06": 3.54, "DD-PBE0": 4.12}}, "definitions": "An energy of solution is that of moving one atom from its own crystal (hcp Cd, relaxed in each semilocal method on a dense mesh), or from the vacuum, to the lowest site found in a cell. Any electrons go to or from the middle of that method's gap. A real contact sets another Fermi level, and each eV higher adds the charge × 1 eV, so a negative energy needn't mean that the metal dissolves. A charge is the whole cell's, and needn't be the guest's oxidation state. Its images are corrected by Kumagai and Oba's scheme. Charges from 0 to +2 were tried. A learned potential relaxed over 100 starts in a cell, in its voids and its bonds, and at each charge r²SCAN relaxed the lowest few and some others. The guest replaces no atom, so a slow reaction with the film could end lower. A charge has values only if r²SCAN leaves no loose electron, hole or spin in the film in at least half of the cells, though the film's own bonds may take up or give a pair of electrons. A level under 0 or over the gap lies in a band. Two of the film's atoms count as bonded up to 0.33 Å over their covalent radii's sum, unless both are Si, Ge, B or P and they share two or more N, O or C neighbours. A bond is listed as broken or made only if their distance also changes by over 0.5 Å, and a metal's contacts with metals, Si or Ge aren't listed.", "stablest_charge_at_mid-gap": {"r²SCAN": "0", "r²SCAN+rVV10": "0", "PBEsol": "0", "HSE06": "+2", "DD-PBE0": "+2"}, "its_mean_energy_of_solution_eV": {"from_its_crystal": {"r²SCAN": 2.37, "r²SCAN+rVV10": 2.19, "PBEsol": 1.88}, "from_the_free_atom": {"r²SCAN": 1.3, "r²SCAN+rVV10": 0.86, "PBEsol": 0.68, "HSE06": 1.53, "DD-PBE0": 1.54}}, "mean_charge_levels_over_the_valence_edge_eV": {"r²SCAN": {"+2/+1": 1.18, "+1/0": 1.19}, "r²SCAN+rVV10": {"+2/+1": 1.16, "+1/0": 1.17}, "PBEsol": {"+2/0": 0.89}, "HSE06": {"+2/0": 1.81}, "DD-PBE0": {"+2/0": 2.09}}, "methods_agree_on": {"the_stablest_charge": false, "the_sign_from_its_crystal": true, "the_sign_from_the_free_atom": true}, "by_charge": {"0": {"mean_from_its_crystal_eV": {"r²SCAN": 2.37, "r²SCAN+rVV10": 2.19, "PBEsol": 1.88}, "mean_from_the_free_atom_eV": {"r²SCAN": 1.3, "r²SCAN+rVV10": 0.86, "PBEsol": 0.68, "HSE06": 1.6, "DD-PBE0": 1.59}, "r²SCAN_lowest_sites": {"cell 1": {"from_its_crystal_eV": 2.15, "film's_bonds_changed": {"broken": {"Al–N": 4}, "made": {"Al–N": 4}}, "neighbours_Å": "N 2.19, N 2.26, Al 2.54, Al 2.85", "guest's_Bader_charge_e": -0.09, "cell's_moment_μB": 0, "highest_filled_level": {"over_the_film's_valence_edge_eV": 0.84, "share_on_the_guest": 0.25}, "atoms_within_3.6_Å_of_the_guest_xyz": "N 1.87 -0.92 0.68; N -1.69 -0.22 1.49; Al 0.01 2.39 -0.85; Al -2.50 -1.32 0.26; Al 0.61 -0.77 -2.68; Al 1.63 -0.46 2.37; N -1.36 -2.82 0.14; N -2.83 -0.51 -1.42; Al 2.19 -2.37 -0.39; Al -2.16 1.01 -2.23; N 1.10 -2.44 -1.95; N -1.77 2.52 -1.24; N 0.34 -1.78 2.81; Al 0.06 -3.10 1.47; Al 3.45 -0.14 0.24; N 0.63 3.38 0.57; N -0.79 0.33 -3.38; Al -1.27 -0.95 3.15; Al 2.33 2.56 0.97"}, "cell 2": {"from_its_crystal_eV": 2.21, "film's_bonds_changed": {"broken": {"Al–N": 7}, "made": {"Al–N": 7}}, "neighbours_Å": "N 2.52, N 2.62, Al 2.65, Al 2.79, Al 2.83, Al 3.00, Al 3.19", "guest's_Bader_charge_e": -0.02, "cell's_moment_μB": 0, "highest_filled_level": {"over_the_film's_valence_edge_eV": 1.04, "share_on_the_guest": 0.32}, "atoms_within_3.6_Å_of_the_guest_xyz": "N 0.74 -2.22 0.93; N -0.74 0.81 -2.39; Al 1.62 1.19 1.73; N 1.51 -1.25 -1.94; Al -0.89 -2.62 -0.39; N 2.77 0.02 0.45; Al 0.25 2.28 -1.66; Al 0.00 -0.91 -2.83; Al 2.63 0.11 -1.43; N -0.19 2.10 2.25; N -2.36 -1.95 0.55; N -2.71 1.09 1.15; Al 0.63 -1.42 2.74; Al -1.44 2.68 0.96; N 2.08 1.97 -1.62; Al -1.59 0.92 2.77; Al -3.33 -0.39 0.12; Al 2.75 -1.76 0.83; N -1.29 -2.17 -2.26; N -1.13 -0.85 3.16; Al -2.47 1.57 -2.00; N -0.78 3.43 -0.68"}, "cell 3": {"from_its_crystal_eV": 2.75, "film's_bonds_changed": {"made": {"Al–N": 1}}, "neighbours_Å": "N 2.34, N 2.62, Al 2.80, Al 2.84, Al 2.84, Al 2.92, Al 2.97, Al 3.03", "guest's_Bader_charge_e": -0.05, "cell's_moment_μB": 0, "highest_filled_level": {"over_the_film's_valence_edge_eV": 0.7, "share_on_the_guest": 0.32}, "atoms_within_3.6_Å_of_the_guest_xyz": "N -2.03 -0.93 -0.70; N -1.05 -1.01 2.18; Al -1.73 -2.05 0.78; Al -0.56 2.71 0.39; Al 1.43 1.44 -1.99; Al -0.70 -0.60 -2.69; N 2.74 0.46 -0.86; Al 0.54 -1.98 2.08; Al 2.31 -1.36 -1.29; Al 1.11 1.18 2.56; N 2.06 -0.79 2.11; N -2.08 2.15 -0.69; N -0.48 2.14 2.22; N 0.93 2.90 -0.84; Al -3.13 0.64 -0.34; Al -1.74 0.66 2.63; Al 3.10 0.38 0.93; N -0.14 1.12 -3.09; N 0.82 -1.71 -2.76; N -0.18 -3.24 0.96; N 2.44 2.02 1.63"}}}, "+1": {"mean_from_its_crystal_eV": {"r²SCAN": 2.59, "r²SCAN+rVV10": 2.4, "PBEsol": 2.16}, "mean_from_the_free_atom_eV": {"r²SCAN": 1.52, "r²SCAN+rVV10": 1.07, "PBEsol": 0.97, "HSE06": 1.6, "DD-PBE0": 1.61}, "r²SCAN_lowest_sites": {"cell 1": {"from_its_crystal_eV": 2.54, "charge_correction_in_that_eV": 0.1, "film's_bonds_changed": {"broken": {"Al–N": 4}, "made": {"Al–N": 5}}, "neighbours_Å": "N 2.14, N 2.17, Al 2.65, Al 3.24", "guest's_Bader_charge_e": 0.41, "cell's_moment_μB": 1.0, "guest's_Hirshfeld_moment_μB": 0.29, "highest_filled_level": {"over_the_film's_valence_edge_eV": 0.34, "share_on_the_guest": 0.26}, "lowest_empty_level": {"over_the_film's_valence_edge_eV": 1.35, "share_on_the_guest": 0.28}, "atoms_within_3.6_Å_of_the_guest_xyz": "N 1.89 -0.88 0.47; N -1.65 -0.30 1.38; Al 0.12 2.47 -0.97; Al -2.44 -1.41 0.14; Al 1.75 -0.50 2.23; N -1.27 -2.90 0.02; N -2.72 -0.57 -1.53; N -1.66 2.44 -1.33; Al 0.71 -0.96 -3.01; N 0.45 -1.81 2.67; Al -2.08 0.95 -2.35; Al 2.25 -2.40 -0.54; Al -1.17 -1.01 3.04; Al 0.15 -3.16 1.36; N 0.74 3.34 0.48; N 1.18 -2.52 -2.09; Al -2.34 1.11 2.33; N -0.68 0.25 -3.45; Al 3.55 -0.18 0.09; N 2.33 1.30 2.37"}, "cell 2": {"from_its_crystal_eV": 2.38, "charge_correction_in_that_eV": 0.1, "film's_bonds_changed": {"broken": {"Al–N": 7}, "made": {"Al–N": 7}}, "neighbours_Å": "N 2.34, N 2.46, N 2.59, N 2.60, Al 2.77, Al 2.78", "guest's_Bader_charge_e": 0.51, "cell's_moment_μB": 1.0, "guest's_Hirshfeld_moment_μB": 0.35, "highest_filled_level": {"over_the_film's_valence_edge_eV": 0.53, "share_on_the_guest": 0.34}, "lowest_empty_level": {"over_the_film's_valence_edge_eV": 1.39, "share_on_the_guest": 0.33}, "atoms_within_3.6_Å_of_the_guest_xyz": "N 0.54 -2.03 1.04; N 1.29 -1.07 -1.80; N 2.53 0.20 0.55; N -0.92 0.96 -2.23; Al 1.49 1.37 1.88; Al -1.13 -2.52 -0.33; Al 2.47 0.29 -1.37; Al -0.21 -0.77 -2.75; Al 0.06 2.48 -1.61; Al 0.45 -1.27 2.87; N -0.35 2.19 2.28; Al 2.58 -1.61 0.94; N -2.57 -1.81 0.63; N 1.87 2.14 -1.52; N -1.49 -2.03 -2.19; N -2.87 1.23 1.20; Al -1.64 2.83 1.04; Al -1.78 1.04 2.83; Al -3.53 -0.25 0.19; N -1.31 -0.71 3.24"}, "cell 3": {"from_its_crystal_eV": 2.85, "charge_correction_in_that_eV": 0.18, "film's_bonds_changed": "none", "neighbours_Å": "N 2.22, N 2.28, N 2.56, Al 2.70, Al 3.00", "guest's_Bader_charge_e": 0.48, "cell's_moment_μB": 1.0, "guest's_Hirshfeld_moment_μB": 0.27, "highest_filled_level": {"over_the_film's_valence_edge_eV": 1.11, "share_on_the_guest": 0.27}, "atoms_within_3.6_Å_of_the_guest_xyz": "N 2.05 0.08 -0.85; N -1.86 -1.00 -0.84; N -1.00 -1.11 2.07; Al -0.53 2.63 0.32; Al -1.67 -2.15 0.68; Al 1.47 1.36 -2.11; Al -0.67 -0.73 -2.83; Al 0.58 -2.12 2.04; Al 1.13 1.17 2.52; N -2.05 2.09 -0.81; N 2.07 -0.93 2.03; Al 2.94 0.21 0.76; N -0.45 2.11 2.17; Al -1.69 0.57 2.51; N 0.97 2.79 -0.94; Al 2.25 -1.65 -1.43; Al -3.06 0.57 -0.45; N -0.09 1.00 -3.18; N -0.14 -3.35 0.87; N 2.48 1.89 1.51; N 0.83 -1.86 -2.86"}}}, "+2": {"mean_from_its_crystal_eV": {"r²SCAN": 2.82, "r²SCAN+rVV10": 2.63, "PBEsol": 2.35}, "mean_from_the_free_atom_eV": {"r²SCAN": 1.75, "r²SCAN+rVV10": 1.3, "PBEsol": 1.16, "HSE06": 1.53, "DD-PBE0": 1.54}, "r²SCAN_lowest_sites": {"cell 1": {"from_its_crystal_eV": 3.13, "charge_correction_in_that_eV": 0.65, "film's_bonds_changed": {"broken": {"Al–N": 1}, "made": {"Al–N": 2}}, "neighbours_Å": "N 2.12, N 2.13, N 2.32, N 2.52, Al 2.66", "guest's_Bader_charge_e": 0.96, "cell's_moment_μB": 0, "atoms_within_3.6_Å_of_the_guest_xyz": "N 1.88 0.98 -0.14; N -0.36 -1.43 -1.53; N -1.12 -0.54 1.96; N -2.32 0.94 -0.28; Al -2.51 -0.71 0.52; Al 0.92 2.51 0.30; Al 0.47 -1.63 2.30; Al -0.29 -0.33 -2.90; N 0.47 2.14 2.00; Al 2.85 0.02 1.15; Al -1.63 1.99 -1.70; Al -0.84 1.19 2.78; N -0.16 2.92 -1.17; Al 0.71 -2.89 -1.13; N 0.46 -3.01 0.93; N 1.86 -0.39 2.72; Al -1.82 -2.56 -1.68; Al 2.84 1.50 -1.58"}, "cell 2": {"from_its_crystal_eV": 2.54, "charge_correction_in_that_eV": 0.58, "film's_bonds_changed": {"broken": {"Al–N": 2}, "made": {"Al–N": 2}}, "neighbours_Å": "N 2.17, N 2.23, N 2.34, N 2.49, N 2.58, Al 2.67", "guest's_Bader_charge_e": 0.99, "cell's_moment_μB": 0, "atoms_within_3.6_Å_of_the_guest_xyz": "N -1.60 0.86 1.20; N -0.58 0.46 -2.10; N -1.20 -1.98 0.35; N 1.86 0.49 1.59; N 1.44 -1.75 -1.23; Al 1.82 1.90 0.45; Al -2.67 -0.80 0.30; Al -0.04 -1.22 -2.53; N 2.20 1.40 -1.30; Al 0.66 -2.84 0.06; Al 0.72 1.71 -2.42; Al 1.99 -1.18 2.28; Al 2.99 -0.40 -1.20; Al -1.41 0.42 3.04; Al -0.78 -2.42 2.21; Al -0.59 2.70 1.98; N 1.04 -2.68 1.84; Al -2.25 1.17 -2.39; Al -2.73 2.15 0.49"}, "cell 3": {"from_its_crystal_eV": 2.77, "charge_correction_in_that_eV": 0.69, "film's_bonds_changed": "none", "neighbours_Å": "N 2.12, N 2.19, N 2.45, Al 2.82, Al 3.01, Al 3.14", "guest's_Bader_charge_e": 0.93, "cell's_moment_μB": 0, "atoms_within_3.6_Å_of_the_guest_xyz": "N 1.98 0.11 -0.74; N -1.83 -0.94 -0.75; N -0.86 -1.00 2.06; Al -1.60 -2.10 0.75; Al -0.44 2.76 0.37; N -1.91 2.10 -0.73; Al 1.55 1.42 -2.06; N -0.32 2.06 2.13; Al 0.69 -2.06 2.07; Al -0.55 -0.68 -2.88; Al -3.00 0.62 -0.39; Al -1.62 0.62 2.57; N 2.14 -0.83 2.10; Al 2.30 -1.60 -1.36; Al 3.01 0.27 0.81; Al 1.27 1.18 2.61; N 1.04 2.83 -0.87; N 0.02 1.06 -3.15; N -0.07 -3.29 0.92; N 0.92 -1.82 -2.83; N -3.19 0.56 1.49; N 2.56 1.95 1.56"}}}}, "doubts": ["Some of these results are doubtful; see the notes after them."], "notes_on_the_results": {"doubts": ["No lower charge than the stablest was tried.", "At charge 0 in cell 2, the film ends 0.13 eV lower in r²SCAN once the guest is taken out again, and that gain isn't counted.", "At charge +1 in cell 2, the film ends 0.13 eV lower in r²SCAN once the guest is taken out again, and that gain isn't counted."]}, "run_times": ["the guest's starting places, by geometry alone, 3 runs: 7 to 13 s each on 4 vCPUs (AMD EPYC 9755).", "relaxations with a learned potential, and not DFT, 18 runs (109 atoms): 3 to 13 s each on one shared H100.", "relaxations at each charge, in r²SCAN at the searches' cutoff, in our DFT code, 3 runs (109 atoms): 40 to 50 s each on one H100.", "single points in r²SCAN, then r²SCAN+rVV10, then PBEsol, with the search for lower states, in our DFT code, 12 runs (108 to 109 atoms): 38 to 342 s each on 8 vCPUs (AMD EPYC, AMD EPYC 9755).", "single points in HSE06, then DD-PBE0, with the search for lower states, in our DFT code, 3 runs (108 atoms): 12 to 17 s each on one H200.", "single points in HSE06, then DD-PBE0, with the search for lower states, in our DFT code, 9 runs (109 atoms): 13 to 28 s each on one H100.", "relaxations of the film with the guest taken out, in r²SCAN at the searches' cutoff, in our DFT code, 3 runs (108 atoms): 198 to 334 s each on 4 vCPUs (AMD EPYC 9755).", "single points in r²SCAN, with the search for lower states, in our DFT code, 2 runs (108 atoms): 100 to 128 s each on 8 vCPUs (AMD EPYC 9755).", "relaxations at each charge, in r²SCAN at the searches' cutoff, in our DFT code (109 atoms): 131 s on 4 vCPUs (AMD EPYC 9755).", "the free atom in r²SCAN, in our DFT code (1 atoms): 21 s on 8 vCPUs (AMD EPYC).", "the free atom in r²SCAN+rVV10, in our DFT code (1 atoms): 33 s on 8 vCPUs (AMD EPYC).", "the free atom in PBEsol, in our DFT code (1 atoms): 8 s on 8 vCPUs (AMD EPYC).", "the free atom in HSE06, in our DFT code (1 atoms): 29 s on 8 vCPUs (AMD EPYC).", "the free atom in DD-PBE0, in our DFT code (1 atoms): 43 s on 8 vCPUs (AMD EPYC 9755).", "the guest's own crystal, relaxed in r²SCAN, in our DFT code (2 atoms): 21 s on 8 vCPUs (AMD EPYC).", "the guest's own crystal, relaxed in r²SCAN+rVV10, in our DFT code (2 atoms): 26 s on 8 vCPUs (AMD EPYC).", "the guest's own crystal, relaxed in PBEsol, in our DFT code (2 atoms): 16 s on 8 vCPUs (AMD EPYC)."]}